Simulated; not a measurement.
{"material": "amorphous SiO₂/largely crystalline HfO₂ with an oxide layer of 50% B and 50% In", "family": "dipole layers between amorphous silica and largely crystalline hafnia", "design": {"dopant": "B", "codopant": "In", "share": 50}, "added_cations_1e14_per_cm2": {"B": 3.63, "In": 3.63}, "method": "Learned potentials made this structure. NEP89 quenched the two films, and PET-MAD relaxed them, and then, with every mass set to 25 u, melted the middle of the stack at 5000 K, held it at 3200 K for 4.5 ps, cooled it to 1400 K in 9 ps and then to 100 K, and relaxed it. r²SCAN at 500 eV (PAW, Γ point, dipole correction) then relaxed it for up to 12 steps, towards 0.12 eV/Å. Atoms tagged 0 stayed where the potentials put them, and those tagged 2 moved as one body. The undoped stacks' and crystalline oxides' values were calculated beforehand in the DFT code, with the same PAW files. A threshold shift is the vacuum step of a blank, which is the same stack with a layer of HfO₂, less this stack's.", "check_against_measurements": "This method missed its check: for six elements, differences between mean shifts were 0.32 V off, where 0.25 was allowed and predicting no change gives 0.44. That supports a large change's direction, and not its size. The other quantities are unchecked. No measured shift was compared for B. No measured shift was compared for In.", "limits": "There is no silicon channel, gate metal or fixed charge, and the layer was put at the interface by hand. The potentials have no explicit long-range electrostatics. PET-MAD's energies favour large dipoles more than r²SCAN's do, so it probably exaggerates differences between layers. The slab's free faces can set its gap. The melt's height is fixed by an assumed volume for each oxide, which the added thickness mostly repeats.", "note": "This is one small glass. Its step scatters from glass to glass by 0.6 to 1.2 V, depending on the layer, so only the mean of many is a prediction. A state's shares are as the DFT code divides it among the atoms, and another division would give other shares.", "zero_of_the_shifts": "The blank only adds HfO₂ to HfO₂, which should shift nothing, yet its vacuum step lies 0.26 ± 0.05 V from that of the stack with no layer, for an unknown cause. So the zero of these shifts is unsure by about that much, and those from the blank were mostly more negative than the measured ones. This layer's mean shift is negative from the blank and positive from the stack with no layer, so the calculation doesn't show which way it moves a threshold.", "threshold_shift_of_all_cells_V": {"mean": -0.071, "standard_error": 0.074, "cells": 126, "mean_from_the_stack_with_no_layer": 0.189}, "r2SCAN": {"vacuum_step_hafnia_less_silica_eV": -1.661, "slab_gap_eV": 4.293, "highest_filled_state_shares": {"Si": 0.01, "O": 0.95, "Hf": 0.02, "In": 0.02, "B": 0.01}, "lowest_empty_state_shares": {"Si": 0.01, "O": 0.46, "Hf": 0.42, "In": 0.11, "B": 0.0}, "threshold_shift_V": -0.18, "largest_force_left_eV_per_angstrom": 0.059, "dopants": {"B": {"effective_coordination_number": 2.93, "oxygen_bond_angstrom": 1.371, "share_of_its_oxygens_on_Si": 0.4, "share_of_its_oxygens_on_Hf": 0.5}, "In": {"effective_coordination_number": 4.75, "oxygen_bond_angstrom": 2.098, "share_of_its_oxygens_on_Si": 0.44, "share_of_its_oxygens_on_Hf": 0.72}}, "Si_O_Si_bridges": 40, "oxygens_on_one_Si": 16, "O_O_bonds": 0}, "structure_from_the_learned_potentials": {"cell_angstrom": [10.5, 10.5, 29.0], "elements": "Si O O O O Si Si O O O Si O Si O O Si Si O Si Si O O O O O O O Si O O Si O O O O O O O Si O Si Si O O Si O Si O O O O Si O O O O Si O O O Si O O Si O O Si O O Si Si Si O O O O Hf O O Hf Hf O O O O O Hf O O O O O Hf O O O Hf O O O O O O Hf O O Hf Hf Hf O O O O O Hf O O Hf Hf Hf O O Hf O O Hf O O O O Hf Hf O O Hf O Hf O Hf Hf O Hf Hf O In B O O In B O O In O O B O B In O O O O O", "tags": "11111010010010001101010101001101001111001001101010010010000111100101101111211121121112111212112221221111212212122111111222222121212211222212222211111111111111111111", "positions_angstrom": [[7.002, 4.987, 14.682], [8.252, 8.07, 10.554], [3.701, 8.236, 12.02], [8.808, 0.568, 17.492], [10.165, 7.696, 13.927], [1.683, 9.349, 6.189], [9.143, 6.857, 9.909], [3.358, 4.165, 8.785], [4.925, 0.256, 5.946], [0.841, 8.916, 12.193], [9.61, 0.079, 6.373], [5.833, 0.377, 8.413], [4.646, 2.174, 10.976], [0.012, 7.313, 9.065], [5.95, 8.423, 5.617], [5.747, 9.278, 8.683], [7.504, 2.464, 10.168], [3.942, 3.277, 11.932], [7.364, 8.308, 6.461], [6.6, 0.583, 12.368], [2.105, 6.207, 8.032], [1.922, 4.267, 13.304], [8.967, 1.576, 6.195], [6.855, 6.524, 15.38], [4.511, 8.769, 7.738], [5.72, 9.015, 10.23], [7.072, 8.589, 8.044], [4.584, 9.181, 6.144], [7.6, 1.217, 11.223], [0.744, 5.579, 15.314], [1.116, 0.447, 8.494], [5.079, 0.873, 11.818], [8.209, 4.13, 6.885], [3.106, 8.949, 5.466], [2.027, 2.875, 18.027], [3.368, 9.657, 13.85], [5.883, 2.754, 10.082], [6.928, 9.48, 12.428], [8.014, 2.541, 7.117], [8.266, 6.064, 8.786], [8.778, 4.702, 12.065], [0.682, 6.831, 7.66], [0.907, 7.991, 6.582], [10.191, 0.829, 11.939], [6.822, 8.371, 11.25], [1.533, 2.036, 8.479], [9.391, 0.043, 16.032], [8.243, 2.182, 8.689], [1.994, 4.933, 10.748], [2.145, 10.183, 7.501], [6.48, 2.259, 6.709], [0.955, 10.45, 11.601], [10.131, 0.107, 7.931], [10.202, 5.732, 7.005], [8.092, 3.774, 10.91], [7.892, 6.78, 6.292], [8.597, 5.654, 7.236], [3.987, 2.076, 7.519], [8.492, 9.428, 6.054], [9.454, 5.92, 11.197], [2.899, 4.516, 12.08], [3.846, 6.526, 9.941], [9.872, 3.869, 12.86], [5.31, 1.259, 7.15], [0.48, 10.253, 5.495], [3.464, 1.727, 10.007], [3.064, 2.584, 8.717], [1.229, 10.361, 10.009], [6.004, 7.012, 11.631], [2.675, 5.5, 9.352], [4.39, 6.875, 11.438], [1.435, 4.191, 14.835], [3.985, 0.09, 19.878], [4.472, 6.717, 15.464], [2.281, 9.292, 21.72], [8.902, 0.769, 14.744], [2.533, 6.885, 15.876], [2.072, 7.699, 13.78], [9.279, 9.292, 21.719], [4.097, 9.191, 18.177], [2.406, 6.582, 19.471], [4.031, 8.966, 23.533], [4.332, 7.742, 19.484], [0.601, 5.768, 19.839], [0.518, 0.631, 19.544], [2.277, 1.32, 21.519], [2.247, 1.834, 16.268], [2.066, 8.521, 19.123], [3.98, 5.242, 19.829], [5.78, 4.04, 21.719], [0.54, 0.196, 16.231], [9.281, 4.044, 21.722], [5.858, 6.431, 19.253], [5.773, 10.332, 17.941], [4.03, 1.273, 23.473], [0.529, 6.525, 23.484], [4.032, 10.405, 22.002], [7.147, 2.526, 18.733], [7.53, 6.524, 23.478], [2.281, 4.044, 21.717], [2.599, 0.347, 17.763], [7.556, 0.233, 19.906], [5.766, 4.887, 17.809], [5.778, 1.288, 19.38], [0.533, 3.714, 23.532], [7.316, 7.787, 19.461], [5.78, 7.82, 23.109], [0.529, 10.407, 22.003], [7.911, 4.26, 17.851], [7.529, 3.714, 23.534], [4.208, 2.638, 19.359], [0.529, 8.968, 23.532], [9.278, 1.32, 21.522], [7.902, 4.184, 15.796], [3.898, 4.031, 17.818], [7.563, 5.229, 19.786], [4.35, 2.301, 16.702], [9.114, 1.552, 19.277], [9.59, 7.018, 15.774], [9.279, 7.82, 23.11], [9.281, 6.571, 21.525], [4.032, 6.524, 23.481], [5.78, 2.568, 23.108], [5.778, 1.319, 21.523], [0.53, 1.274, 23.475], [2.457, 1.496, 19.434], [7.528, 8.965, 23.533], [2.203, 0.665, 12.427], [5.778, 6.567, 21.525], [2.988, 8.634, 16.629], [9.28, 2.569, 23.108], [2.279, 7.821, 23.113], [9.53, 3.281, 18.528], [8.887, 6.094, 17.454], [0.53, 5.159, 22.01], [5.781, 9.29, 21.717], [4.031, 5.158, 22.008], [7.531, 1.273, 23.48], [0.866, 9.38, 17.872], [7.531, 5.156, 22.007], [2.279, 6.571, 21.528], [2.28, 2.569, 23.105], [7.531, 10.407, 22.006], [4.03, 3.715, 23.533], [9.262, 6.802, 19.432], [0.75, 8.101, 13.289], [3.875, 5.741, 12.445], [9.728, 8.753, 18.766], [9.867, 2.01, 13.533], [3.077, 8.522, 13.165], [2.791, 5.837, 17.6], [2.758, 3.949, 15.776], [5.182, 2.334, 14.793], [5.764, 7.673, 17.246], [8.834, 8.96, 16.139], [2.964, 0.416, 13.519], [6.602, 1.32, 13.784], [5.678, 6.976, 16.037], [7.65, 9.26, 18.108], [0.714, 2.733, 15.089], [5.603, 4.262, 14.467], [0.676, 7.706, 16.678], [3.252, 1.398, 14.45], [7.775, 5.258, 13.252]]}, "structure_after_r2SCAN": {"cell_angstrom": [10.5, 10.5, 29.0], "elements": "Si O O O O Si Si O O O Si O Si O O Si Si O Si Si O O O O O O O Si O O Si O O O O O O O Si O Si Si O O Si O Si O O O O Si O O O O Si O O O Si O O Si O O Si O O Si Si Si O O O O Hf O O Hf Hf O O O O O Hf O O O O O Hf O O O Hf O O O O O O Hf O O Hf Hf Hf O O O O O Hf O O Hf Hf Hf O O Hf O O Hf O O O O Hf Hf O O Hf O Hf O Hf Hf O Hf Hf O In B O O In B O O In O O B O B In O O O O O", "tags": "11111010010010001101010101001101001111001001101010010010000111100101101111211121121112111212112221221111212212122111111222222121212211222212222211111111111111111111", "positions_angstrom": [[7.3, 4.96, 14.641], [8.298, 8.044, 10.569], [3.807, 8.26, 11.935], [9.37, 0.477, 17.477], [10.365, 7.543, 13.803], [1.683, 9.349, 6.189], [9.165, 6.838, 9.898], [3.358, 4.165, 8.785], [4.925, 0.256, 5.946], [1.014, 8.92, 12.183], [9.61, 0.079, 6.373], [5.833, 0.377, 8.413], [4.718, 2.18, 10.952], [0.012, 7.313, 9.065], [5.95, 8.423, 5.617], [5.747, 9.278, 8.683], [7.556, 2.429, 10.15], [4.071, 3.331, 11.879], [7.364, 8.308, 6.461], [6.739, 0.557, 12.282], [2.105, 6.207, 8.032], [2.042, 4.147, 13.264], [8.967, 1.576, 6.195], [7.209, 6.482, 15.353], [4.511, 8.769, 7.738], [5.765, 9.017, 10.231], [7.072, 8.589, 8.044], [4.584, 9.181, 6.144], [7.669, 1.083, 11.052], [1.067, 5.519, 15.291], [1.116, 0.447, 8.494], [5.181, 0.921, 11.856], [8.209, 4.13, 6.885], [3.106, 8.949, 5.466], [2.494, 2.803, 17.969], [3.516, 9.678, 13.771], [5.951, 2.752, 10.066], [6.966, 9.446, 12.426], [8.014, 2.541, 7.117], [8.266, 6.064, 8.786], [8.925, 4.651, 12.008], [0.682, 6.831, 7.66], [0.907, 7.991, 6.582], [10.27, 0.8, 12.007], [6.861, 8.345, 11.238], [1.533, 2.036, 8.479], [9.824, -0.038, 15.978], [8.243, 2.182, 8.689], [2.017, 4.934, 10.754], [2.145, 10.183, 7.501], [6.48, 2.259, 6.709], [1.042, 10.463, 11.607], [10.131, 0.107, 7.931], [10.202, 5.732, 7.005], [8.179, 3.687, 10.932], [7.892, 6.78, 6.292], [8.597, 5.654, 7.236], [3.987, 2.076, 7.519], [8.492, 9.428, 6.054], [9.556, 5.859, 11.117], [2.972, 4.511, 12.044], [3.877, 6.501, 9.918], [10.042, 3.841, 12.792], [5.31, 1.259, 7.15], [0.48, 10.253, 5.495], [3.512, 1.738, 10.006], [3.064, 2.584, 8.717], [1.257, 10.373, 10.005], [6.06, 6.967, 11.579], [2.675, 5.5, 9.352], [4.444, 6.862, 11.4], [1.702, 4.109, 14.826], [4.503, -0.01, 19.765], [4.834, 6.762, 15.277], [2.812, 9.203, 21.613], [9.159, 0.725, 14.797], [2.905, 6.815, 15.774], [2.265, 7.691, 13.738], [9.811, 9.203, 21.612], [4.588, 9.066, 18.063], [2.912, 6.494, 19.366], [4.563, 8.876, 23.426], [4.823, 7.655, 19.426], [1.123, 5.652, 19.745], [1.033, 0.554, 19.458], [2.808, 1.23, 21.412], [2.59, 1.772, 16.193], [2.562, 8.426, 19.011], [4.476, 5.144, 19.724], [6.311, 3.951, 21.612], [0.981, 0.099, 16.073], [9.812, 3.955, 21.615], [6.332, 6.329, 19.151], [6.282, 10.226, 17.852], [4.561, 1.184, 23.366], [1.06, 6.436, 23.376], [4.563, 10.316, 21.895], [7.658, 2.421, 18.631], [8.062, 6.435, 23.371], [2.813, 3.954, 21.61], [3.064, 0.276, 17.644], [8.08, 0.14, 19.815], [6.236, 4.789, 17.714], [6.286, 1.184, 19.277], [1.064, 3.625, 23.425], [7.81, 7.656, 19.308], [6.311, 7.73, 23.002], [1.061, 10.318, 21.896], [8.378, 4.151, 17.74], [8.06, 3.625, 23.427], [4.732, 2.534, 19.215], [1.061, 8.878, 23.425], [9.809, 1.231, 21.415], [8.285, 4.132, 15.664], [4.36, 3.94, 17.699], [8.058, 5.119, 19.678], [4.727, 2.239, 16.562], [9.643, 1.506, 19.211], [9.962, 6.934, 15.704], [9.811, 7.731, 23.002], [9.813, 6.482, 21.418], [4.563, 6.434, 23.374], [6.311, 2.479, 23.001], [6.309, 1.23, 21.415], [1.061, 1.184, 23.368], [2.979, 1.401, 19.327], [8.06, 8.876, 23.426], [2.315, 0.697, 12.382], [6.309, 6.478, 21.418], [3.364, 8.551, 16.563], [9.812, 2.479, 23.001], [2.811, 7.732, 23.005], [10.03, 3.211, 18.4], [9.332, 5.978, 17.37], [1.062, 5.07, 21.902], [6.312, 9.201, 21.609], [4.562, 5.068, 21.9], [8.062, 1.183, 23.372], [1.371, 9.291, 17.747], [8.062, 5.066, 21.9], [2.81, 6.482, 21.421], [2.812, 2.479, 22.997], [8.063, 10.317, 21.898], [4.561, 3.625, 23.425], [9.777, 6.684, 19.322], [0.945, 8.043, 13.228], [3.891, 5.771, 12.44], [10.26, 8.631, 18.692], [9.996, 2.038, 13.58], [3.218, 8.542, 13.098], [3.276, 5.774, 17.483], [3.08, 3.884, 15.671], [5.449, 2.328, 14.625], [6.064, 7.599, 17.162], [9.253, 8.892, 16.093], [3.137, 0.438, 13.424], [6.944, 1.399, 13.629], [6.01, 6.961, 15.926], [8.183, 9.204, 18.078], [0.954, 2.686, 15.133], [5.874, 4.272, 14.502], [1.076, 7.66, 16.53], [3.514, 1.42, 14.326], [7.954, 5.253, 13.175]]}, "run_times": ["melt and quench of 2 cells with the learned potential PET-MAD, 64 runs (164 atoms): 2,041 to 6,182 s each on 4 vCPUs (AMD EPYC, Intel Xeon).", "r²SCAN relaxation, 128 runs (164 atoms): 115 to 1,090 s each on 16 vCPUs (AMD EPYC, Intel Xeon).", "HSE06 single point, 4 runs (164 atoms): 442 to 849 s each on 16 vCPUs (AMD EPYC, Intel Xeon)."]}